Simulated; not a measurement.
{"defect": "interstitial H", "place": "2.7 Å into the amorphous La₂O₃ from interface 2, amorphous La₂O₃ over amorphous HfO₂", "stack": "amorphous La₂O₃ on amorphous HfO₂", "series": ["interstitial H in a stack of amorphous La₂O₃ on amorphous HfO₂, by its depth at interface 2, amorphous La₂O₃ over amorphous HfO₂"], "model": "The clean cell has 210 atoms and is 11.0 × 11.0 Å in the plane. It repeats 13 Å of amorphous La₂O₃ and 12 Å of amorphous HfO₂, with no vacuum. The periodic stack has 13 Å of amorphous La₂O₃ and 12 Å of amorphous HfO₂, with two abrupt interfaces and no hydrogen. Both glasses were melted and quenched together, with walls to keep their cations from mixing, on the learned potential NEP89, and then annealed on the learned potential PET-MAD, while a restraint kept the layers from polarising along the normal. This one was chosen from 8 that r²SCAN relaxed, by their energies, gaps, built-in fields and odd coordinations. r²SCAN aged it by keeping whichever of 280 local disturbances lowered it, and relaxed its atoms and its period at a fixed area. It is one model of many possible local structures.", "method": "Plane-wave PAW DFT in our DFT code, with waves that fade out about a cutoff of 510 eV and end at 561, the one k-point (¼, ¼, ¼) and 0.01 eV of Gaussian smearing. The meta-GGA r²SCAN and the screened hybrid HSE06 each relaxed all the atoms, at a fixed lattice. The learned potential PET-MAD, which knows no charge, relaxed 110 starts near this site and proposed 32 forms. Rough neutral single points, and then the relaxed states' orbitals, suggested which charges could be stable with the Fermi level between about -0.2 and 5.0 eV on HSE06's scale below. No charge past ±4 was tried, nor past ±2 in a cell that differs from the clean one only by an O atom or an added H. r²SCAN relaxed the likeliest forms, and some that were built by rule, with the charge +2, +1, 0 or −1. In each charge that it held, it also relaxed any new form among the lowest two that another learned potential found from those forms and 32 or more distortions. That search had two rounds, whose starts and forms are counted together, repeats included. The second had more and other distortions, and handed up to twice as many forms to r²SCAN. HSE06 relaxed the lowest of them and further starts, with the charge +2, +1, 0 or −1. Each charge's lowest state was then solved again, in every functional, with a free spin and a search for lower electronic states. A charge counts only if it stays at the defect. Its periodic images are removed by this study's own solution of Komsa and Pasquarello's model, with a Gaussian charge and a fitted dipole between layers of calculated permittivity, lined up at the far atoms. As a check, HSE06 relaxed each state again in a cell of twice the area, without that search. A layer's band edges are calculated apart, in the same functional on a k-mesh, and lined up by the potential at its inner atoms. They are the bulk material's, and lack a thin layer's confinement, though a monolayer's are those of the lone sheet. A crystal's have r²SCAN's shift from spin–orbit coupling, which nothing else has, and a glass's lie in the tails of its bands. No energy has vibrations or temperature.", "known_errors": "Against 10 measured levels of dangling bonds at Si and SiC under SiO₂, HSE06 was 0.58 eV off on average (28% of the gap). That failed our check, as it did no better between like cases than predicting no change. On Si its +1/0 levels were on average 0.31 eV too low (28%), and its 0/−1 levels 0.13 eV too high (12%). On SiC those of a C adatom over a second-layer C, which may not be the measured centre, were 2.01 eV too high (62%). Against 46 measured levels of main-group defects in bulk crystals, placed in the middle of such stacks' channels, HSE06 gave a value for 43, and was 0.13 eV off on average (7% of the gap). That missed our marks, but beat predicting no change between like cases. Against 24 measured levels of transition metals placed likewise, HSE06 was 0.18 eV off on average (13% of the gap). That passed our check. Against 9 measured levels in insulators, which are less surely assigned, HSE06 gave a value for 7, and was 0.54 eV off on average (8% of the insulator's calculated gap), mostly too low. That missed our marks, but beat predicting no change between like cases. Against 36 measured valence offsets at insulators, HSE06 was 0.73 eV off on average (36% of their size), mostly too low. That missed our marks, but beat predicting no change between like cases. HSE06's isotropic hyperfine couplings were a median of 22% from 9 measured ones. That missed our marks, but beat predicting no change between like cases. A 4×4 k-mesh moved r²SCAN's formation energies of seven defects by up to 0.03 eV (about 1%) in a stack on Si that is 12 Å wide, and a Si vacancy's by 0.18 eV (about 5%) in one of 11 Å. The search for forms had one round unless the method says two, and it can miss a lower one, above all in a glass. After one round, a harder search put some charge over 0.1 eV lower in r²SCAN in 18 of 70 random defects, by 0.55 eV on average (19% of those formation energies) and up to 1.3. After two, a third round did so in 8 of 50 others, by 0.47 eV on average (23% of those formation energies) and up to 1.0. A state with fewer than two unpaired electrons had our DFT code's light search for lower electronic states, and its standard one lowered none of 180 such states. In 139 defects, VASP's r²SCAN levels on the same structures differed by 0.02 eV on average (0.8% of the first layer's HSE06 gap).", "notes": ["In HSE06 these atoms have left their sites in the clean stack, by up to 2.0 Å: in charge 0, O207. The energies and levels of such a charge include that rearrangement.", "In HSE06's charge 0 the H is no atom or hydride, but still a proton on an anion, and each electron beyond charge +1 lies on the stack's own atoms beside it.", "A level within about 1 eV of an edge of amorphous La₂O₃ may be that of a carrier which the glass traps by itself, beside the defect."], "conventions": "Edges, levels and orbitals count from each functional's own valence edge of amorphous La₂O₃, where that layer comes nearest to the defect. A formation energy has the Fermi level there, and exchanges atoms with H₂ molecules. Atoms keep their numbers in the clean stack. The near atoms' places count from the defect's centre, with z across the layers. Each is at its periodic image nearest that, so a bond may cross the cell's edge. An IAO charge is an atom's charge in our DFT code's intrinsic atomic orbitals. A distortion includes any shift of whole layers against each other, which so small a cell can exaggerate.", "band_edges_eV": {"HSE06": {"amorphous La₂O₃": {"valence": 0.0, "conduction": 4.72}, "amorphous HfO₂": {"valence": -0.73, "conduction": 4.83}}, "HISS": {"amorphous La₂O₃": {"valence": 0.0, "conduction": 5.35}, "amorphous HfO₂": {"valence": -0.88, "conduction": 5.48}}, "TASK": {"amorphous La₂O₃": {"valence": 0.0, "conduction": 4.85}, "amorphous HfO₂": {"valence": -0.73, "conduction": 4.59}}, "r²SCAN": {"amorphous La₂O₃": {"valence": 0.0, "conduction": 3.73}, "amorphous HfO₂": {"valence": -0.63, "conduction": 3.82}}}, "lowest held charges as the Fermi level rises through the gap of amorphous La₂O₃": {"HSE06": ["+2", "+1", "−1"], "HISS": ["+2", "+1", "−1"], "TASK": ["+1", "−1"], "r²SCAN": ["+1", "−1"]}, "charge_transition_levels": [{"charges": "+2/+1", "eV": {"HSE06": 0.41, "HISS": 0.82, "TASK": -0.57, "r²SCAN": -0.22}, "against amorphous La₂O₃": {"in the gap": ["HSE06", "HISS"], "under the valence edge": ["TASK", "r²SCAN"]}, "in_HSE06": {"both_charges_can_be_the_lowest": true, "mass_weighted_distortion_angstrom_root_u": 10.5, "note": "The two charges differ in their bonds, so the distortion and any relaxation energy include that rebonding, which may have a barrier.", "from the edges of amorphous La₂O₃, eV": {"over_valence": 0.41, "under_conduction": 4.31}, "from the edges of amorphous HfO₂, eV": {"over_valence": 1.14, "under_conduction": 4.42}, "at the fixed atoms of charge +2": {"vertical_level_eV": 1.99, "relaxation_energy_eV": 1.58}, "eV in a cell of twice the area": 0.34}}, {"charges": "+1/0", "eV": {"HSE06": 4.44, "HISS": 4.92, "TASK": 4.28, "r²SCAN": 3.67}, "against amorphous La₂O₃": {"in the gap": ["HSE06", "HISS", "TASK", "r²SCAN"]}, "in_HSE06": {"both_charges_can_be_the_lowest": false, "mass_weighted_distortion_angstrom_root_u": 16.3, "note": "The two charges differ in their bonds, so the distortion and any relaxation energy include that rebonding, which may have a barrier.", "from the edges of amorphous La₂O₃, eV": {"over_valence": 4.44, "under_conduction": 0.28}, "from the edges of amorphous HfO₂, eV": {"over_valence": 5.17, "under_conduction": 0.39}, "at the fixed atoms of charge 0": {"vertical_level_eV": 2.76, "relaxation_energy_eV": 1.68}, "eV in a cell of twice the area": 4.41}}, {"charges": "+1/−1", "eV": {"HSE06": 3.08, "HISS": 3.57, "TASK": 2.52, "r²SCAN": 2.32}, "against amorphous La₂O₃": {"in the gap": ["HSE06", "HISS", "TASK", "r²SCAN"]}, "in_HSE06": {"both_charges_can_be_the_lowest": true, "mass_weighted_distortion_angstrom_root_u": 12.2, "note": "The two charges differ in their bonds, so the distortion and any relaxation energy include that rebonding, which may have a barrier.", "from the edges of amorphous La₂O₃, eV": {"over_valence": 3.08, "under_conduction": 1.64}, "from the edges of amorphous HfO₂, eV": {"over_valence": 3.81, "under_conduction": 1.75}, "eV in a cell of twice the area": 3.07}}, {"charges": "0/−1", "eV": {"HSE06": 1.72, "HISS": 2.21, "TASK": 0.76, "r²SCAN": 0.97}, "against amorphous La₂O₃": {"in the gap": ["HSE06", "HISS", "TASK", "r²SCAN"]}, "in_HSE06": {"both_charges_can_be_the_lowest": false, "mass_weighted_distortion_angstrom_root_u": 13.5, "note": "The two charges differ in their bonds, so the distortion and any relaxation energy include that rebonding, which may have a barrier.", "from the edges of amorphous La₂O₃, eV": {"over_valence": 1.72, "under_conduction": 3.01}, "from the edges of amorphous HfO₂, eV": {"over_valence": 2.44, "under_conduction": 3.11}, "at the fixed atoms of charge 0": {"vertical_level_eV": 4.88, "relaxation_energy_eV": 3.16}, "at the fixed atoms of charge −1": {"vertical_level_eV": -0.17, "relaxation_energy_eV": 1.89}, "eV in a cell of twice the area": 1.73}}], "U = E(q+1) + E(q−1) − 2E(q), in eV, by q": {"+1": {"HSE06": 4.03, "HISS": 4.1, "TASK": 4.85, "r²SCAN": 3.89}, "0": {"HSE06": -2.72, "HISS": -2.71, "TASK": -3.52, "r²SCAN": -2.7}}, "charge_states": [{"charge": "+2", "formation_energy_eV": {"HSE06": -3.51, "HISS": -4.51, "r²SCAN": -2.1}, "in_HSE06": {"net_spin_moment_mu_B": 1, "atoms": [{"atom": "H211", "bonds_angstrom": {"O70": 0.971, "La19": 2.733}, "bond_angles_degrees": [97.8], "iao_charge": 0.36}, {"atom": "O59", "bonds_angstrom": {"La31": 2.433, "La11": 2.434, "La14": 2.568}, "bond_angles_degrees": [98.0, 112.1, 121.4], "iao_charge": -0.56, "iao_charge_in_the_clean_stack": -0.73}, {"atom": "O197", "bonds_angstrom": {"La5": 2.437, "La7": 2.518, "La14": 2.526, "La31": 2.587}, "bond_angles_degrees": [93.5, 97.3, 102.9, 117.1, 118.1, 126.7], "iao_charge": -0.65, "iao_charge_in_the_clean_stack": -0.71}, {"atom": "La8", "bonds_angstrom": {"O68": 2.322, "O77": 2.353, "O86": 2.36, "O73": 2.441, "O138": 2.451, "O204": 3.033}, "iao_charge": 1.09, "iao_charge_in_the_clean_stack": 1.1}, {"atom": "O70", "bonds_angstrom": {"H211": 0.971, "La7": 2.529, "La33": 2.634, "La24": 2.655}, "bond_angles_degrees": [85.9, 86.6, 93.9, 103.2, 128.6, 141.6], "iao_charge": -0.76, "iao_charge_in_the_clean_stack": -0.74}, {"atom": "La14", "bonds_angstrom": {"O181": 2.343, "O57": 2.399, "O79": 2.425, "O76": 2.445, "O197": 2.526, "O59": 2.568}, "iao_charge": 1.13, "iao_charge_in_the_clean_stack": 1.14}, {"atom": "O47", "bonds_angstrom": {"La2": 2.325, "La21": 2.394, "La4": 2.441}, "bond_angles_degrees": [98.1, 120.2, 135.8], "iao_charge": -0.76, "iao_charge_in_the_clean_stack": -0.78}, {"atom": "La18", "bonds_angstrom": {"O181": 2.348, "O51": 2.401, "O56": 2.409, "O44": 2.412, "O37": 2.711, "O38": 2.712}, "iao_charge": 1.14, "iao_charge_in_the_clean_stack": 1.14}], "new_bonds_angstrom": {"La14–O59": 2.57, "La19–H211": 2.73, "La24–O70": 2.66, "O70–H211": 0.97}, "broken_bonds_angstrom": {"La8–O70": 3.87, "La14–O47": 3.42, "La18–O66": 3.5, "La20–O59": 3.62}, "largest_move_of_a_host_atom_angstrom": {"within 5 Å": 1.16, "beyond": 0.42}, "hirshfeld_spins": {"O59": 0.6, "O197": 0.33}, "hyperfine_couplings_MHz": [{"atom": "O59", "isotope": "O-17", "isotropic": -56.8, "principal_values": [-253.0, 40.3, 42.2]}, {"atom": "O197", "isotope": "O-17", "isotropic": -57.3, "principal_values": [-168.3, -2.1, -1.5]}, {"atom": "La11", "isotope": "La-139", "isotropic": 78.7, "principal_values": [44.6, 45.1, 146.4]}, {"atom": "La5", "isotope": "La-139", "isotropic": 60.4, "principal_values": [52.5, 53.0, 75.8]}], "localised_orbitals": [{"eV": 1.73, "spin": "down", "filling": 0.0, "share_on_the_near_atoms": 0.35, "largest_shares": {"O59": 0.54, "O197": 0.29}}], "included_correction_for_periodic_images_eV": 0.09, "near_atoms_angstrom": {"O207": [-1.72, -0.35, -0.28], "O57": [0.95, 1.58, 0.31], "La6": [-1.41, 1.84, 0.1], "La5": [2.18, 0.29, -1.34], "O76": [-1.17, 0.88, 2.28], "La14": [1.23, 0.46, 2.42], "O53": [0.41, -0.47, -2.79], "La9": [-1.04, -2.12, -1.65], "La34": [-1.91, -1.34, 1.89], "O197": [2.82, -0.66, 0.81], "O79": [0.39, -1.8, 2.59], "O83": [-1.02, 2.04, -2.41], "O168": [0.53, -3.4, -0.46], "La7": [2.0, -2.97, 1.37], "O52": [-2.16, -3.32, 0.57], "O188": [-2.37, -0.72, -3.21], "O181": [1.79, 2.63, 3.12], "H211": [3.72, -2.47, -0.58], "O59": [3.78, 0.35, 2.72], "O44": [-1.55, 4.27, 2.34], "O70": [3.91, -3.36, -0.23], "La24": [2.12, -4.55, -1.79], "La31": [5.28, 0.15, 0.81], "O37": [-1.15, 1.68, 5.18], "La33": [-4.5, -3.28, 0.24], "La18": [0.04, 3.86, 4.1], "O68": [3.08, -3.3, 3.44], "O47": [0.96, -0.83, 5.57], "La2": [1.15, -3.0, 4.76], "La4": [-1.48, -0.72, 5.65], "O73": [4.25, 3.82, 1.79], "La11": [4.08, 2.45, 3.9], "La19": [5.04, -2.72, -2.96], "O51": [-0.31, -4.8, 4.48], "O138": [-4.57, -5.05, 1.73], "O204": [-4.79, 3.47, 3.82], "O38": [-2.36, 4.5, 5.17], "La21": [2.29, 0.61, 6.94], "La8": [4.44, -5.16, 3.15], "O56": [0.45, 3.93, 6.47], "O77": [3.72, 4.57, 5.0], "O86": [-4.8, -4.36, 4.51]}}, "change of HSE06's formation energy in a cell of twice the area, eV": 0.03, "higher_forms_without_the_electronic_search": {"r²SCAN": [{"eV_higher": 0.41, "net_spin_moment_mu_B": 1, "new_bonds_angstrom": {"La14–O59": 3.12, "La24–O70": 2.81, "O197–H211": 0.98}, "broken_bonds_angstrom": {"La14–O197": 3.39}}]}}, {"charge": "+1", "formation_energy_eV": {"HSE06": -3.1, "HISS": -3.69, "r²SCAN": -2.33}, "in_HSE06": {"net_spin_moment_mu_B": 0, "atoms": [{"atom": "H211", "bonds_angstrom": {"O70": 0.971, "La19": 2.789}, "bond_angles_degrees": [99.5], "iao_charge": 0.36}, {"atom": "La8", "bonds_angstrom": {"O77": 2.32, "O86": 2.333, "O68": 2.337, "O138": 2.473, "O73": 2.475, "O204": 3.014}, "iao_charge": 1.08, "iao_charge_in_the_clean_stack": 1.1}, {"atom": "O70", "bonds_angstrom": {"H211": 0.971, "La7": 2.539, "La33": 2.631, "La24": 2.648}, "bond_angles_degrees": [85.5, 87.3, 93.2, 100.8, 130.5, 140.1], "iao_charge": -0.77, "iao_charge_in_the_clean_stack": -0.74}], "new_bonds_angstrom": {"La19–H211": 2.79, "La24–O70": 2.65, "O70–H211": 0.97}, "broken_bonds_angstrom": {"La8–O70": 3.81}, "largest_move_of_a_host_atom_angstrom": {"within 5 Å": 1.09, "beyond": 0.09}, "included_correction_for_periodic_images_eV": 0.03, "near_atoms_angstrom": {"O207": [-1.72, -0.38, -0.31], "O57": [0.9, 1.57, 0.36], "La6": [-1.45, 1.82, 0.11], "La5": [2.12, 0.21, -1.24], "O76": [-1.18, 0.83, 2.31], "La14": [1.14, 0.41, 2.51], "O197": [2.62, -0.75, 0.82], "O53": [0.39, -0.51, -2.79], "La9": [-1.06, -2.18, -1.64], "La34": [-1.98, -1.36, 1.86], "O79": [0.32, -1.86, 2.59], "O83": [-1.03, 2.02, -2.41], "O168": [0.51, -3.52, -0.44], "La7": [1.92, -2.97, 1.38], "O52": [-2.19, -3.34, 0.51], "O188": [-2.39, -0.74, -3.2], "H211": [3.69, -2.55, -0.54], "O70": [3.86, -3.44, -0.19], "La24": [2.11, -4.58, -1.82], "La33": [-4.54, -3.32, 0.22], "O68": [3.01, -3.32, 3.41], "O73": [4.25, 3.79, 1.79], "La19": [5.03, -2.75, -2.98], "O138": [-4.55, -5.07, 1.74], "O204": [-4.78, 3.51, 3.82], "La8": [4.42, -5.16, 3.16], "O77": [3.69, 4.64, 5.01], "O86": [-4.86, -4.35, 4.52]}}, "change of HSE06's formation energy in a cell of twice the area, eV": -0.03, "higher_forms_without_the_electronic_search": {"r²SCAN": [{"eV_higher": 0.35, "net_spin_moment_mu_B": 0, "new_bonds_angstrom": {"La5–H211": 2.72, "La6–H211": 2.45, "La27–O41": 2.9, "O207–H211": 0.98}, "broken_bonds_angstrom": {"La13–O41": 3.63}}, {"eV_higher": 0.39, "net_spin_moment_mu_B": 0, "new_bonds_angstrom": {"La5–H211": 2.7, "La6–H211": 2.47, "La26–O47": 2.75, "La27–O41": 2.76, "O207–H211": 0.98}, "broken_bonds_angstrom": {"La13–O41": 3.82, "La14–O47": 4.02}}, {"eV_higher": 0.6, "net_spin_moment_mu_B": 0, "new_bonds_angstrom": {"La24–O70": 2.55, "La24–H211": 2.55, "O161–H211": 0.97}, "broken_bonds_angstrom": {"La8–O70": 3.19}}, {"eV_higher": 0.68, "net_spin_moment_mu_B": 0, "new_bonds_angstrom": {"La36–H211": 2.59, "O168–H211": 0.98}}]}}, {"charge": "0", "formation_energy_eV": {"HSE06": 1.34, "HISS": 1.24, "r²SCAN": 1.34}, "in_HSE06": {"net_spin_moment_mu_B": 1, "atoms": [{"atom": "H211", "bonds_angstrom": {"O207": 0.972, "La14": 2.547, "La5": 2.584}, "bond_angles_degrees": [90.0, 95.9, 96.0], "iao_charge": 0.34}, {"atom": "La6", "bonds_angstrom": {"O76": 2.415, "O46": 2.488, "O57": 2.489, "O41": 2.542, "O83": 2.61, "O44": 2.676}, "iao_charge": 0.99, "iao_charge_in_the_clean_stack": 1.12}, {"atom": "O207", "bonds_angstrom": {"H211": 0.972, "La9": 2.422, "La34": 2.678, "La7": 2.854}, "bond_angles_degrees": [94.0, 101.0, 103.0, 105.0, 110.7, 135.0], "iao_charge": -0.72, "iao_charge_in_the_clean_stack": -0.69}, {"atom": "La14", "bonds_angstrom": {"O181": 2.281, "O79": 2.366, "O76": 2.374, "O57": 2.391, "H211": 2.547, "O197": 2.556}, "iao_charge": 1.07, "iao_charge_in_the_clean_stack": 1.14}, {"atom": "O47", "bonds_angstrom": {"La2": 2.333, "La21": 2.353, "La26": 2.646, "La4": 2.686}, "bond_angles_degrees": [91.9, 93.8, 94.4, 99.0, 119.3, 145.1], "iao_charge": -0.76, "iao_charge_in_the_clean_stack": -0.78}], "new_bonds_angstrom": {"La5–H211": 2.58, "La7–O207": 2.85, "La14–H211": 2.55, "La24–O70": 2.66, "La25–O54": 3.1, "La26–O47": 2.65, "O207–H211": 0.97}, "broken_bonds_angstrom": {"La6–O207": 3.63, "La14–O47": 4.11}, "largest_move_of_a_host_atom_angstrom": {"within 5 Å": 1.88, "beyond": 0.93}, "hirshfeld_spins": {"La6": 0.26, "La27": 0.21, "La34": 0.13, "La9": 0.11}, "hyperfine_couplings_MHz": [{"atom": "La6", "isotope": "La-139", "isotropic": 383.9, "principal_values": [365.4, 371.4, 414.9]}, {"atom": "La27", "isotope": "La-139", "isotropic": 264.7, "principal_values": [242.7, 246.2, 305.1]}, {"atom": "La34", "isotope": "La-139", "isotropic": 97.1, "principal_values": [85.8, 87.7, 117.8]}, {"atom": "La9", "isotope": "La-139", "isotropic": 63.8, "principal_values": [55.7, 57.8, 77.9]}], "localised_orbitals": [{"eV": 3.16, "spin": "up", "filling": 1.0, "share_on_the_near_atoms": 0.6, "largest_shares": {"La6": 0.2, "La27": 0.16, "La34": 0.09, "H211": 0.08}}], "included_correction_for_periodic_images_eV": 0.0, "near_atoms_angstrom": {"H211": [0.0, 0.0, 0.0], "O207": [0.08, -0.95, 0.17], "O57": [0.8, 1.65, 0.22], "La14": [0.97, 0.49, 2.3], "La5": [2.23, 0.23, -1.29], "O76": [-1.37, 0.85, 2.09], "La6": [-1.62, 2.26, 0.14], "O53": [0.43, -0.48, -2.79], "La9": [-0.91, -2.23, -1.64], "O197": [2.86, -0.46, 0.86], "La34": [-1.94, -1.43, 1.86], "O83": [-1.02, 2.06, -2.39], "O79": [0.28, -1.68, 2.96], "La7": [2.11, -2.65, 1.25], "O168": [0.63, -3.65, -0.4], "O52": [-2.18, -3.24, 0.38], "O188": [-2.33, -0.77, -3.14], "O181": [1.8, 2.48, 3.05], "O41": [-3.98, 1.98, 1.05], "O44": [-1.58, 3.96, 2.2], "O46": [-2.55, 4.44, -0.61], "La2": [1.15, -3.03, 4.72], "La4": [-1.55, -0.78, 5.56], "O47": [1.06, -1.13, 6.08], "La21": [2.3, 0.64, 7.0], "La26": [0.62, -2.3, 8.41]}}, "change of HSE06's formation energy in a cell of twice the area, eV": -0.07, "higher_forms_without_the_electronic_search": {"HSE06": [{"eV_higher": 0.11, "net_spin_moment_mu_B": 1, "new_bonds_angstrom": {"La9–H211": 2.47, "La26–O47": 2.68, "O207–H211": 0.99}, "broken_bonds_angstrom": {"La13–O41": 3.38, "La14–O47": 4.1}}], "r²SCAN": [{"eV_higher": 0.12, "net_spin_moment_mu_B": 1, "new_bonds_angstrom": {"La9–H211": 2.46, "La26–O47": 2.68, "O207–H211": 1.0}, "broken_bonds_angstrom": {"La13–O41": 3.18, "La14–O47": 4.07}}, {"eV_higher": 0.52, "net_spin_moment_mu_B": 1, "new_bonds_angstrom": {"La5–H211": 2.76, "La9–H211": 2.44, "La34–H211": 2.64}}, {"eV_higher": 0.6, "net_spin_moment_mu_B": 1, "new_bonds_angstrom": {"La7–H211": 2.57, "La9–H211": 2.76, "La14–H211": 2.66, "La27–O207": 2.78, "La34–H211": 2.56}}]}}, {"charge": "−1", "formation_energy_eV": {"HSE06": 3.06, "HISS": 3.45, "r²SCAN": 2.32}, "in_HSE06": {"net_spin_moment_mu_B": 0, "atoms": [{"atom": "H211", "bonds_angstrom": {"La9": 2.445, "La5": 2.642, "La14": 2.665, "La7": 2.715, "La34": 2.784}, "iao_charge": -0.27}, {"atom": "La14", "bonds_angstrom": {"O181": 2.299, "O76": 2.347, "O79": 2.378, "O57": 2.382, "O197": 2.487, "H211": 2.665}, "iao_charge": 1.03, "iao_charge_in_the_clean_stack": 1.14}, {"atom": "O47", "bonds_angstrom": {"La2": 2.334, "La21": 2.348, "La4": 2.662, "La26": 2.686}, "bond_angles_degrees": [92.2, 93.7, 94.1, 97.7, 120.3, 144.6], "iao_charge": -0.76, "iao_charge_in_the_clean_stack": -0.78}], "new_bonds_angstrom": {"La5–H211": 2.64, "La7–H211": 2.72, "La9–H211": 2.44, "La14–H211": 2.66, "La24–O70": 2.96, "La26–O47": 2.69, "La27–O207": 2.52, "La34–H211": 2.78}, "broken_bonds_angstrom": {"La14–O47": 4.07}, "largest_move_of_a_host_atom_angstrom": {"within 5 Å": 0.77, "beyond": 0.87}, "localised_orbitals": [{"eV": 0.17, "spin": "both", "filling": 1.0, "share_on_the_near_atoms": 0.81, "largest_shares": {"H211": 0.39, "O207": 0.09, "O79": 0.07, "O57": 0.06}}], "included_correction_for_periodic_images_eV": 0.01, "near_atoms_angstrom": {"H211": [0.26, -1.0, 0.19], "O57": [0.89, 1.69, 0.24], "O207": [-2.34, -0.14, -0.56], "La6": [-1.55, 1.9, 0.02], "La5": [2.13, 0.22, -1.23], "La14": [1.04, 0.47, 2.28], "O76": [-1.27, 0.87, 2.14], "La9": [-1.02, -2.11, -1.57], "O53": [0.42, -0.48, -2.8], "La34": [-2.0, -1.35, 1.77], "O197": [2.82, -0.54, 0.87], "O83": [-1.0, 2.04, -2.45], "O79": [0.3, -1.72, 2.86], "La7": [2.05, -2.73, 1.27], "O168": [0.57, -3.63, -0.42], "O52": [-2.19, -3.26, 0.4], "O188": [-2.31, -0.79, -3.24], "O181": [1.82, 2.48, 3.07], "La2": [1.12, -2.99, 4.72], "La4": [-1.57, -0.74, 5.54], "O47": [1.02, -1.08, 6.04], "La21": [2.28, 0.67, 6.99], "La26": [0.61, -2.29, 8.41]}}, "change of HSE06's formation energy in a cell of twice the area, eV": -0.05, "higher_forms_without_the_electronic_search": {"r²SCAN": [{"eV_higher": 0.27, "net_spin_moment_mu_B": 0, "new_bonds_angstrom": {"La1–O70": 2.37, "La6–O66": 2.8, "La7–H211": 2.57, "La11–O69": 2.57, "La14–O59": 2.63, "La15–O71": 2.82, "La18–O76": 3.1, "La19–H211": 2.7, "La21–O181": 2.75, "La23–O52": 2.5, "La23–O204": 3.01, "La24–H211": 2.66, "La25–O44": 2.5, "La26–O47": 2.74, "La31–O73": 2.7, "La33–H211": 2.57}, "broken_bonds_angstrom": {"La1–O181": 4.13, "La4–O69": 3.81, "La6–O46": 3.26, "La7–O66": 4.78, "La8–O73": 3.32, "La9–O52": 3.64, "La14–O47": 3.84, "La18–O44": 3.16, "La23–O74": 3.36, "La33–O70": 4.59}}, {"eV_higher": 2.4, "net_spin_moment_mu_B": 0, "new_bonds_angstrom": {"La4–O79": 2.61, "La5–H211": 2.67, "La7–O207": 2.72, "La14–H211": 2.53, "La17–O47": 2.54, "La24–O70": 2.63, "La25–O54": 3.09, "La26–O47": 2.54, "La29–O75": 2.6, "O207–H211": 0.98}, "broken_bonds_angstrom": {"La4–O47": 4.15, "La6–O207": 3.7, "La7–O66": 3.36, "La7–O79": 3.38, "La14–O47": 4.82}}]}}], "agreement_of_the_functionals": {"formation_energies_of_one_sign": "4 of 4"}, "run_times": ["r²SCAN relaxation in our DFT code (210 atoms): 86 s on 16 vCPUs (AMD EPYC).", "search of the defect's forms with the learned potential PET-MAD, 2 runs (211 atoms): 377 to 447 s each on 16 vCPUs (Intel Xeon).", "r²SCAN single point with a search for lower states in our DFT code (210 atoms): 409 s on 16 vCPUs (AMD EPYC).", "r²SCAN rough single points on the proposed forms in our DFT code, 7 runs (211 atoms): 250 to 361 s each on 16 vCPUs (AMD EPYC 9755, Intel Xeon 6975P-C).", "r²SCAN relaxation in our DFT code, 29 runs (210 to 211 atoms): 14 to 58 s each on one H100.", "relaxations with a learned potential, and not DFT, 7 runs (211 atoms): 9 to 22 s each on one shared H100.", "r²SCAN single point with a search for lower states in our DFT code, 4 runs (211 atoms): 16 to 17 s each on one H100.", "HSE06 relaxation in our DFT code, 2 runs (210 to 420 atoms): 26 to 34 s each on one H200.", "HSE06 single point with a search for lower states in our DFT code (210 atoms): 53 s on one H200.", "HSE06 relaxation in our DFT code, 10 runs (211 to 421 atoms): 24 to 166 s each on one H100.", "HSE06 single point with a search for lower states in our DFT code, 8 runs (211 atoms): 55 to 205 s each on one H100.", "HISS single point with a search for lower states in our DFT code, 4 runs (211 atoms): 67 to 79 s each on one H100.", "HISS single point with a search for lower states in our DFT code (210 atoms): 81 s on one H200.", "TASK single point with a search for lower states in our DFT code, 4 runs (211 atoms): 16 to 18 s each on one H100.", "TASK single point with a search for lower states in our DFT code (210 atoms): 364 s on 16 vCPUs (AMD EPYC)."]}